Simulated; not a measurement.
{"formula": "SnGeSe2", "space_group": "Pmc2_1", "property": "refractive index and optical absorption", "method": {"name": "r²SCAN+rVV10 by independent particles, moved to HSE06's gap, without excitons, local fields, phonons or spin–orbit coupling", "program": "dft", "known_error": "In our tests on 54 crystals with direct gaps over 1.2 eV, it missed the refractive index measured below the gap by 3% on average, while Abbe numbers were about a quarter too high, and absorption near the edge was often only half the measured."}, "notes": ["Local fields would lower the index and the absorption most for light polarised perpendicular to its layers. In our tests on four layered semiconductors, that index less the one within the layers was 0.2 to 0.6 too high, so a large birefringence may be half the real one, and a small one many times too small or of the wrong sign.", "The onsets share the error of HSE06's gap. In our tests on 150 semiconductors to which it gave 1 to 4 eV, HSE06 missed the measured gap by 0.3 eV on average, and was up to about 1 eV too narrow in ionic ones.", "Coordinates of k are in the reciprocal axes of the conventional cell."], "caution": "Some of these results are doubtful; see the notes after them.", "structure": {"cell": {"a": 3.951, "b": 4.58, "c": 11.187}, "sites": [["Sn", "2a", 0, 0.1354, 0], ["Ge", "2b", 0.5, 0.3762, 0.2366], ["Se", "2a", 0, 0.261, 0.7542], ["Se", "2b", 0.5, 0.2692, 0.4585]], "relaxed_in": "r²SCAN+rVV10", "starting_structure": "a calculated one from the Materials Project"}, "values": {"refractive_index_at_long_wavelengths": 3.72, "electronic_permittivity": 13.8, "refractive_index_at_589_nm": 5.32, "refractive_index_at_589_nm_by_polarisation": {"along a": 5.5, "along b": 4.7, "along c": 5.72}, "birefringence_at_long_wavelengths": 0.137, "birefringence_at_589_nm": 1.021, "abbe_number": null, "onset_of_direct_absorption_at_1_per_μm_eV": 1.52, "onset_above_band_gap_eV": 0.39, "onset_of_direct_absorption_at_10_per_μm_eV": 2.01, "direct_absorption_at_589_nm_per_μm": 23, "efficiency_of_an_ideal_solar_cell_0.5_μm_thick_by_direct_absorption_percent": 21.2}, "ground_state": {"method": "r²SCAN+rVV10", "program": "dft", "energy_above_hull_meV_per_atom": 21, "magnetic_order": "none"}, "notes_on_the_results": {"notes": ["Every transition is moved up by 0.25 eV, which makes the least direct gap 1.48 eV, as in HSE06. The band gap in HSE06 is 1.13 eV, and without phonons nothing is absorbed between the two.", "The transition across r²SCAN+rVV10's least direct gap, at a point near k = (0, 0.45, 0), is allowed: its Kane energy 2|p|²/m is 1.43 eV, as a mean over polarisations (0.00 along a, 2.6 along b and 1.6 along c).", "Some polarisation reaches 1 per μm at 1.50 eV, and at 1.72 eV all of them do, a spread of 0.22 eV. By axis, it is first reached at 1.72 eV along a, 1.50 eV along b and 1.50 eV along c.", "Up to 8 eV, the mean ε₂, smoothed, has a peak of 20 at 4.1 eV.", "Light of 589 nm lies above the direct gap, so the index there is the real part of a complex one, which we haven't tested and which can change fast with the wavelength. The mean index doesn't rise from 656 nm to 486, where it is 4.74 and 4.57, so it has no Abbe number.", "Sunlight (AM1.5G) offers 43.2 mA/cm² above the band gap of 1.13 eV, of which a film 500 nm thick on a mirror, with no reflection at its front, absorbs 27.8 by direct transitions. With only the radiative loss of a perfect absorber with that gap, a film's efficiency would be 21.2%. With so indirect a gap a real film also absorbs with a phonon's help, as silicon does, and could be far more efficient.", "Spin–orbit coupling, which is left out, narrows the least direct gap by 0.07 eV, and may move the onsets by as much.", "The remaining notes are on the crystal's structure and ground state.", "At its size, the gap in r²SCAN+rVV10 is typically 20 to 40% too narrow, by our tests, and can be under half the real one."]}, "run_times": {"this_property": ["HSE06 single point with band energies (8 atoms, 72 k-points, bands at 9 k-points): 51 s on 16 vCPUs (Intel Xeon).", "r²SCAN+rVV10 single point with independent-particle optics, 2 runs (8 atoms, 168 k-points): 46 s (1 k-point for the optics, 13 empty bands) and 9.5 min (38 empty bands) on 4 vCPUs (AMD EPYC).", "Together these used 55 vCPU-minutes."]}}